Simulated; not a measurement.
{"formula": "SrAcScO4", "space_group": "I4mm", "property": "refractive index and optical absorption", "method": {"name": "r²SCAN by independent particles, moved to HSE06's gap, without excitons, local fields, phonons or spin–orbit coupling", "program": "dft", "known_error": "In our tests on 54 crystals with direct gaps over 1.2 eV, it missed the refractive index measured below the gap by 3% on average, while Abbe numbers were about a quarter too high, and absorption near the edge was often only half the measured."}, "notes": ["Coordinates of k are in the reciprocal axes of the conventional cell.", "The remaining notes are on the crystal's structure and ground state.", "The gap in r²SCAN is typically 20 to 30% too narrow, by our tests."], "caution": "Some of these results are doubtful; see the notes after them.", "values": {"refractive_index_at_long_wavelengths": 1.97, "electronic_permittivity": 3.9, "refractive_index_at_589_nm": 2.01, "birefringence_at_long_wavelengths": 0.007, "birefringence_at_589_nm": 0.006, "abbe_number": 40, "onset_of_direct_absorption_at_1_per_μm_eV": 5.52, "onset_above_band_gap_eV": 0.62, "onset_of_direct_absorption_at_10_per_μm_eV": 6.17, "direct_absorption_at_589_nm_per_μm": 0, "efficiency_of_an_ideal_solar_cell_0.5_μm_thick_by_direct_absorption_percent": 0.0}, "structure": {"cell": {"a": 4.051, "c": 12.913}, "sites": [["Sr", "2a", 0, 0, 0], ["Sc", "2a", 0, 0, 0.3649], ["Ac", "2a", 0, 0, 0.7153], ["O", "2a", 0, 0, 0.1873], ["O", "2a", 0, 0, 0.5267], ["O", "4b", 0, 0.5, 0.3518]], "relaxed_in": "r²SCAN", "starting_structure": "a calculated one from the Alexandria database"}, "ground_state": {"method": "r²SCAN", "program": "dft", "energy_above_hull_meV_per_atom": 32, "magnetic_order": "none"}, "notes_on_the_results": {"notes": ["Every transition is moved up by 0.98 eV, which makes the least direct gap 4.94 eV, as in HSE06. The band gap in HSE06 is 4.90 eV, and without phonons nothing is absorbed between the two.", "The transition across r²SCAN's least direct gap, at the zone-boundary point k = (0, 0, 1), is weak: its Kane energy 2|p|²/m is 0.23 eV, as a mean over polarisations (0.35 across c and 0.00 along c). That is summed over the 2 transitions within about 0.03 eV of the lowest. The first transition at that point whose mean Kane energy is 1 eV or more lies 1.04 eV higher.", "Direct absorption that is under 1 per μm, but can still matter in a thick piece, begins at the least direct gap of 4.94 eV.", "The polarisations' onsets lie close together: their spread, from where one reaches 1 per μm to where all do, is 0.07 eV.", "Up to 12 eV, the mean ε₂, smoothed by 0.1 eV, has peaks of 6.0 at 7.2 eV, 5.0 at 7.9 eV and 6.2 at 9.5 eV.", "Spin–orbit coupling, which is left out, narrows the least direct gap by 0.09 eV, and may move the onsets by as much.", "The onsets share the error of HSE06's gap. In our tests on crystals other than halides to which it gave 4 to 6 eV, HSE06 missed 14 measured band gaps by 0.4 eV on average, nearly always too narrow, and 28 edges of absorption by as much, either way."]}, "run_times": {"this_property": ["HSE06 single point with band energies (7 atoms, 75 k-points, bands at 6 k-points): 21 s on 16 vCPUs (Intel Xeon).", "r²SCAN single point with independent-particle optics, 2 runs (7 atoms, 147 k-points): 18 s (1 k-point for the optics, 36 empty bands) and 2.1 min (45 empty bands, k·p interpolation between the k-points) on 4 vCPUs (Intel Xeon).", "Together these used 15 vCPU-minutes."]}}